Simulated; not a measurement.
{"formula": "Hf3Cu5", "space_group": "P4/mmm", "property": "relaxed structure and formation energy", "method": {"name": "r²SCAN", "program": "dft", "known_error": "On alloys and other crystals with few anions or none in our tests, it missed measured formation enthalpies by 0.05 eV per atom and volumes by 1.5% on average. Its competing phases and elements may have used any of our builds. Put on one zero, their energies agreed within 0.13 meV per atom in nine of ten, but about one magnetic run in fifty ended in another state."}, "notes": ["A learned potential took the relaxation's first steps, and DFT finished it. No distortion of lower symmetry was looked for, except any that an order of spins or orbitals brings, so the crystal may be unstable against one.", "The values with spin–orbit coupling rest on a further run, with no atom moved and the spins started along c. All the others leave it out.", "The hull is built from a list of measured and predicted phases of these elements, in the same method. Most of those were relaxed by a learned potential and then loosely by DFT, which in a few left the potential's cell as it was.", "In our tests the cohesive energies of 22 transition metals missed by 0.4 eV per atom on average, and a compound carries its elements' errors in proportion.", "The states at the Fermi level are averaged over about 0.1 eV.", "A label such as Hf1 counts that element's sites, in the structure's order.", "The formation energy is relative to hcp Hf and fcc Cu.", "Our list of phases has no other structure of this formula, so none was compared."], "caution": "Some of these results are doubtful; see the notes after them.", "structure": {"cell": {"a": 3.235, "c": 11.702}, "sites": [["Hf", "1a", 0, 0, 0], ["Hf", "2h", 0.5, 0.5, 0.3634], ["Cu", "1b", 0, 0, 0.5], ["Cu", "2g", 0, 0, 0.232], ["Cu", "2h", 0.5, 0.5, 0.129]], "relaxed_in": "r²SCAN", "before_relaxation": {"source": "a calculated one from the Alexandria database", "space_group": "P4/mmm", "cell": {"a": 3.263, "c": 11.769}, "sites": [["Hf", "1a", 0, 0, 0], ["Hf", "2h", 0.5, 0.5, 0.3638], ["Cu", "1b", 0, 0, 0.5], ["Cu", "2g", 0, 0, 0.2331], ["Cu", "2h", 0.5, 0.5, 0.129]]}}, "values": {"formation_energy_eV_per_atom": -0.126, "energy_above_hull_meV_per_atom": 60, "cohesive_energy_eV_per_atom": 4.95, "band_gap_eV": 0.0, "states_at_fermi_level_per_eV_per_atom": 0.37, "unenhanced_sommerfeld_coefficient_mJ_per_K2_per_mol_of_atoms": 0.88, "density_g_per_cm3": 11.57, "volume_Å3_per_atom": 15.31, "magnetic_order": "antiferromagnetic", "kind_of_order_is_decided_in_this_method": false, "net_moment_μB_per_formula_unit": 0.0, "formation_energy_with_spin_orbit_eV_per_atom": -0.128, "band_gap_with_spin_orbit_eV": 0.0, "states_at_fermi_level_with_spin_orbit_per_eV_per_atom": 0.38, "dimensions_of_bonding": 3, "is_polar": false, "nearest_neighbours_Å": {"Cu–Cu": 2.59, "Hf–Cu": 2.71}, "neighbours": {"Hf1": "10 Cu (2 at 2.71 and 8 at 2.74 Å) and 4 Hf at 3.24 Å", "Hf2": "9 Cu (1 at 2.74, 4 at 2.76 and 4 at 2.79 Å) and 5 Hf (1 at 3.20 and 4 at 3.24 Å)", "Cu1": "8 Hf at 2.79 Å and 6 Cu (2 at 3.14 and 4 at 3.24 Å)", "Cu2": "5 Cu (4 at 2.59 and 1 at 3.14 Å) and 5 Hf (1 at 2.71 and 4 at 2.76 Å)", "Cu3": "5 Cu (4 at 2.59 and 1 at 3.02 Å) and 5 Hf at 2.74 Å"}, "lowest_mixture_of_other_formulas": [{"formula": "Hf7Cu10", "space_group": "Cmce", "share_of_atoms": 0.806, "formation_energy_eV_per_atom": -0.19, "structure_is_from": "the Materials Project"}, {"formula": "Hf2Cu7", "space_group": "C2/m", "share_of_atoms": 0.194, "formation_energy_eV_per_atom": -0.168, "structure_is_by_analogy": true}], "energy_above_that_mixture_meV_per_atom": 60}, "notes_on_the_results": {"notes": ["The relaxed crystal is itself among the listed phases, one from Alexandria.", "The magnetic order is undecided, since the lowest states are too close to rank with confidence. DFT often gives a metal weak moments that the real one lacks, so this one's may not be real."]}, "run_times": {"relaxation_and_ground_state": ["The learned potential PET-MAD, first guess at the structure, which DFT may not use (8 atoms): 9 s on 4 vCPUs (AMD EPYC).", "r²SCAN single point, 13 runs: from 10 s (8 atoms, 72 k-points, spin-polarised) to 2.0 min (8 atoms, 968 k-points, spin-polarised) on 4 vCPUs (Intel Xeon), summing to 13 min.", "r²SCAN single point, 6 runs (16 atoms, spin-polarised): from 13 s (128 k-points, light settings) to 75 s (484 k-points) on 16 vCPUs, summing to 3.7 min.", "r²SCAN relaxation (8 atoms, 288 k-points, spin-polarised, 5 steps): 8 s on 16 vCPUs (AMD EPYC).", "r²SCAN single point with band energies (16 atoms, 484 k-points, bands at 100 k-points, spin-polarised): 1.8 min on 16 vCPUs (Intel Xeon).", "r²SCAN single point with density of states (16 atoms, 98 k-points, 784-point k-mesh for the density of states, spin-polarised): 32 s on 16 vCPUs (Intel Xeon).", "r²SCAN+SOC single point with density of states (16 atoms, 98 k-points, 784-point k-mesh for the density of states): 3.7 min on 16 vCPUs (Intel Xeon).", "Together these used 3.5 vCPU-hours."]}}